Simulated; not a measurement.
{"formula": "BaP2TeO8", "space_group": "R32", "property": "Bader charges", "method": {"name": "r²SCAN, with Bader's analysis of the density", "program": "our DFT code", "known_error": "In our tests on over 100 crystals, our DFT code's and VASP's mean charges of an element differed by 0.01 e in the median, and by about 0.3 e at most, in perchlorates, where our DFT code's match a calculation with all the electrons."}, "notes": ["Sites are numbered by element in the order of the structure's list, and are given only where an element's atoms differ by 0.05 e or more.", "A Bader charge is not an oxidation state: in a salt it's usually smaller, and in an alloy it also counts how the atoms share the space.", "Our own script averages the atoms' charges, and gives any maximum of the density on a bond between two like atoms of a non-metal or metalloid to those atoms.", "The values leave out spin–orbit coupling.", "The remaining notes are on the crystal's structure and ground state.", "The gap in r²SCAN is typically 20 to 30% too narrow, by our tests.", "With spin–orbit coupling a gap in r²SCAN is usually too narrow, so it needn't be nearer the real one than the gap without."], "structure": {"cell": {"a": 4.898, "c": 23.916}, "sites": [["Ba", "3a", 0, 0, 0], ["P", "6c", 0, 0, 0.2465], ["Te", "3b", 0, 0, 0.5], ["O", "6c", 0, 0, 0.3098], ["O", "18f", 0.0156, 0.3064, 0.2251]], "relaxed_in": "r²SCAN", "starting_structure": "a calculated one from the Alexandria database"}, "values": {"mean_charges_e": {"Ba": 1.72, "P": 3.86, "Te": 2.57, "O": -1.5}, "charges_of_unlike_sites_e": {"O1": -1.56, "O2": -1.48}, "mean_basin_volumes_Å3": {"Ba": 24.4, "P": 2.8, "Te": 14.2, "O": 15.2}}, "ground_state": {"method": "r²SCAN", "program": "our DFT code", "energy_above_hull_meV_per_atom": 79, "magnetic_order": "none"}, "run_times": {"this_property": ["Our DFT code, r²SCAN single point with Bader charges (12 atoms, 256 k-points): 16 s on 4 vCPUs (AMD EPYC)."]}}